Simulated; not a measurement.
{"formula": "Ni", "space_group": "Fm-3m", "property": "the elastic constants, and the bulk, shear and Young's moduli", "method": {"name": "small strains, starting from the crystal as relaxed in r²SCAN+rVV10", "program": "our DFT code", "run_in": "r²SCAN+rVV10", "as_run": ["Our DFT code strained the relaxed crystal, in r²SCAN+rVV10."], "in_general": "The cell is strained slightly along each independent direction, its atoms are relaxed, and the elastic constants are read from the stresses, in the ground state's own method and magnetic order. The moduli are Hill's means for a dense polycrystal at 0 K. They say how a perfect crystal gives at first, and nothing of when it yields or breaks. Our DFT code, VASP or ABINIT gives the forces and stresses, and our own scripts fit the constants to them. Outside our DFT code they also relax the atoms, and they correct VASP's stress for its cutoff."}, "notes": ["Our DFT code strained the relaxed crystal, in r²SCAN+rVV10."], "structure": {"cell": {"a": 3.466}, "sites": [["Ni", "4a", 0, 0, 0]], "relaxed_in": "r²SCAN+rVV10", "starting_structure": "a measured one from the Crystallography Open Database"}, "values": {"bulk_modulus_in_GPa": 228, "shear_modulus_in_GPa": 113, "Young's_modulus_in_GPa": 290}, "notes_on_the_results": {"notes": ["Elastic constants in GPa (atoms relaxed under strains of about 2%): C₁₁ = 322, C₁₂ = 180, C₄₄ = 154.", "A polycrystal, by Hill's mean: bulk modulus 228 GPa, shear modulus 113 GPa, Young's modulus 290 GPa, Poisson's ratio 0.29."]}, "run_times": {"this_calculation": ["Our DFT code, r²SCAN+rVV10 relaxation in a fixed cell for the elastic constants, 2 runs (1 atom, 33×33×33 k-mesh, spin-polarised, 1 step): 28 to 41 s each on 16 vCPUs.", "Our DFT code, r²SCAN+rVV10 relaxation in a fixed cell for the elastic constants (1 atom, 33×33×33 k-mesh, spin-polarised, 1 step): 11 s on 4 vCPUs (AMD EPYC).", "Together these used 19 vCPU-minutes."]}}